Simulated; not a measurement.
{"formula": "LaNiHf2N4", "space_group": "Cmcm", "property": "band gap", "method": {"name": "HSE06, without phonons or spin–orbit coupling", "program": "dft", "known_error": "In our tests on 44 magnetic insulators of 3d metals, HSE06 missed the measured gap, mostly an edge of absorption, by 0.7 eV on average, and was usually too wide."}, "notes": ["The least direct gap is taken within one spin.", "HSE06's band edges were sought on its k-mesh, at points where the ground state's bands lie at or near their edges, and where its own levels pointed to a narrower gap. So a place that symmetry doesn't fix is usually taken from those bands, and is only rough.", "HSE06 can open a false gap in a magnetic chalcogenide, pnictide or intermetallic compound of V, Cr, Fe, Co or Ni that is really a metal, or make a real gap far too wide: in one of our tests three times the measured one.", "Coordinates of k are in the reciprocal axes of the conventional cell.", "The remaining notes are on the crystal's structure and ground state.", "r²SCAN can give a metal moments that are too large, or that the real one lacks, and can choose the wrong order."], "caution": "Some of these results are doubtful; see the notes after them.", "values": {"band_gap_eV": 0.21, "gap_type": "between opposite spins", "valence_top_at": "near k = (0, 0.5, 0)", "conduction_bottom_at": "near k = (0, 0.72, 0)", "least_direct_gap_eV": 0.43, "least_direct_gap_at": "near k = (0, 0.66, 0)", "sizes_of_the_largest_moments_within_atomic_spheres_μB": {"Ni": 0.9}}, "structure": {"cell": {"a": 3.265, "b": 11.014, "c": 11.134}, "sites": [["La", "4c", 0, 0.1031, 0.25], ["Ni", "4c", 0, 0.839, 0.25], ["Hf", "8f", 0, 0.3662, 0.0554], ["N", "4a", 0, 0, 0], ["N", "4c", 0, 0.4371, 0.25], ["N", "8f", 0, 0.2643, 0.6075]], "relaxed_in": "r²SCAN", "starting_structure": "a calculated one from the Alexandria database"}, "ground_state": {"method": "r²SCAN", "program": "dft", "energy_above_hull_meV_per_atom": 28, "band_gap_eV": 0.0, "band_gap_with_spin_orbit_eV": 0.0, "magnetic_order": "ferromagnetic", "kind_of_order_is_decided_in_this_method": false}, "notes_on_the_results": {"notes": ["The valence top is in the minority spin, and the conduction bottom in the other.", "At their nearest, the two edges' k-points lie 0.13 Å⁻¹ apart.", "HSE06's state is the lower of two that were found with the d or f orbitals filled differently, by 4 meV per atom.", "The remaining notes are on the crystal's structure and ground state.", "The magnetic order is undecided, since the lowest states are too close to rank with confidence."]}, "run_times": {"this_property": ["HSE06 single point with band energies, 4 runs (16 atoms, 96 k-points, spin-polarised): from 2.1 min (bands at 8 k-points) to 5.9 min (bands at 14 k-points) on 16 vCPUs (AMD EPYC), summing to 17 min.", "PBEsol+U single point (16 atoms, 12 k-points, spin-polarised): 56 s on 4 vCPUs (AMD EPYC).", "PBEsol+U search for the lowest filling of the orbitals (16 atoms, 12 k-points, spin-polarised, light settings): 4.4 min on 4 vCPUs (AMD EPYC).", "PBEsol+U single point (16 atoms, 12 k-points, spin-polarised): 13 s on 4 vCPUs (AMD EPYC).", "Together these used 4.9 vCPU-hours."]}}